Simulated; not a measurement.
{"series": "Loss of X from B(NH2)X2 as a radical, in the gas", "what_changes": "the ligand X", "about": "These values are gathered from the members' own records, and the series may have further members that aren't given here. A pair of members is compared in the methods that have both. The methods disagree on it if two put it in opposite orders, each by more than any stated margin, and it's otherwise too close to tell if one is within that margin. Signs are counted likewise. A percentage is null where the mean size is within the margin. Agreement between methods doesn't show that they're right.", "quantities": [{"quantity": "the reaction's enthalpy at 298 K, in kJ/mol", "methods_and_checks": ["Single points, in Gaussian bases, on PBE0-D3(BJ) structures, with shared vibrational and spin–orbit terms. CCSD(T) is in a triple-zeta basis, with MP2's correction to quadruple zeta. A member may never have been made. The check that follows covers only the members that are marked as within it. On 36 measured main-group bond enthalpies (nearly all to H, halogens or alkyls, and none of them to Ga or In), ωB97M-V is off by a mean of 10 kJ/mol (3.1%), and passes the marks that were set beforehand."], "members": [{"member": "BH2(NH2) (X = H)", "ωB97M-V": 448.3, "PBE0-D3(BJ)": 425.9, "r²SCAN-D4": 421.9, "ωB97M(2)": 445.2, "CCSD(T)": 443.3}, {"member": "BMe2(NH2) (X = Me)", "ωB97M-V": 441.6, "PBE0-D3(BJ)": 422.2, "r²SCAN-D4": 400.4, "ωB97M(2)": 439.6, "CCSD(T)": 431.0}, {"member": "BCl2(NH2) (X = Cl)", "ωB97M-V": 513.3, "PBE0-D3(BJ)": 497.3, "r²SCAN-D4": 490.5, "ωB97M(2)": 506.9, "CCSD(T)": 498.5}, {"member": "B(NH2)(NMe2)2 (X = NMe2, dimethylamido)", "ωB97M-V": 464.7, "PBE0-D3(BJ)": 437.5, "r²SCAN-D4": 418.3, "ωB97M(2)": 463.0, "CCSD(T)": 458.8}], "agreement": {"margin": 4.0, "all methods": {"on_each_member's_sign": {"agree": 4, "disagree": 0}, "on_each_pair's_order": {"agree": 4, "disagree": 0, "too_close_to_tell": 2}}, "PBE0-D3(BJ) against ωB97M-V": {"on_each_member's_sign": {"agree": 4, "disagree": 0}, "on_each_pair's_order": {"agree": 5, "disagree": 0, "too_close_to_tell": 1}, "mean_difference": -21.2, "mean_absolute_difference_as_percent_of_the_mean_size": 4.6, "mean_absolute_difference_in_changes_between_members_as_percent_of_their_mean_size": 15.8}, "r²SCAN-D4 against ωB97M-V": {"on_each_member's_sign": {"agree": 4, "disagree": 0}, "on_each_pair's_order": {"agree": 5, "disagree": 0, "too_close_to_tell": 1}, "mean_difference": -34.2, "mean_absolute_difference_as_percent_of_the_mean_size": 7.3, "mean_absolute_difference_in_changes_between_members_as_percent_of_their_mean_size": 37.0}, "ωB97M(2) against ωB97M-V": {"on_each_member's_sign": {"agree": 4, "disagree": 0}, "on_each_pair's_order": {"agree": 6, "disagree": 0}, "mean_difference": -3.3, "mean_absolute_difference_as_percent_of_the_mean_size": 0.7, "mean_absolute_difference_in_changes_between_members_as_percent_of_their_mean_size": 6.6}, "CCSD(T) against ωB97M-V": {"on_each_member's_sign": {"agree": 4, "disagree": 0}, "on_each_pair's_order": {"agree": 6, "disagree": 0}, "mean_difference": -9.07, "mean_absolute_difference_as_percent_of_the_mean_size": 1.9, "mean_absolute_difference_in_changes_between_members_as_percent_of_their_mean_size": 14.7}}}, {"quantity": "the length of the bond that breaks, in Å", "methods_and_checks": ["Relaxed in PBE0-D3(BJ), in the DFT code. On 33 measured gas-phase bond lengths, PBE0-D3(BJ) is off by a mean of 0.009 Å (0.5%), and passes the marks that were set beforehand."], "members": [{"member": "BH2(NH2) (X = H)", "PBE0-D3(BJ)": 1.196}, {"member": "BMe2(NH2) (X = Me)", "PBE0-D3(BJ)": 1.577}, {"member": "BCl2(NH2) (X = Cl)", "PBE0-D3(BJ)": 1.761}, {"member": "B(NH2)(NMe2)2 (X = NMe2, dimethylamido)", "PBE0-D3(BJ)": 1.435}]}]}